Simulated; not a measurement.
{"formula": "CsAuCl3", "space_group": "I4/mmm", "property": "Seebeck coefficient against doping and temperature", "of": {"carriers": "electrons"}, "method": {"name": "Boltzmann equation at a constant relaxation time, on HSE06's bands with spin–orbit coupling, as our own script fitted them to its levels and r²SCAN's", "program": "The DFT code and BoltzTraP2 26.3.1", "known_error": "In our tests on 16 doped crystals with gaps under 1 eV in r²SCAN, it missed 66 measured coefficients by 20 μV/K in the median, and nine in ten by under 70."}, "notes": ["BoltzTraP2 interpolated the bands from 395 k-points that symmetry leaves distinct, and misses further points near the edges by about 1 meV.", "Each mass is that of one parabolic band with as many electrons and the same conductivity or Seebeck coefficient. Those are of the electrons alone, and count the undoped crystal's own among them.", "While one sign of carrier conducts, the coefficient depends on how the relaxation time changes with energy, and not on its length. The second set of values has scattering in proportion to the density of states, which in doped crystals missed measurements by more, nearly always falling short, and sometimes had the wrong sign.", "The highest power factor is sought among the dopings of 10¹⁷ to 10²¹ per cm³ that give the coefficient the carriers' own sign, and leave the Fermi level within 0.5 eV of the gap.", "Doping only moves the Fermi level in the static crystal's bands, which is crude at 10²¹ per cm³. Phonon drag and polarons are left out, and whether the crystal can be so doped or so heated isn't calculated."], "caution": "Some of these results are doubtful; see the notes after them.", "values": {"net_doping_per_cm3": [1e+18, 1e+19, 1e+20, 1e+21], "seebeck_coefficient_microvolt_per_K": {"300 K": [-530, -332, -138, -19], "600 K": [-592, -394, -198, -41], "900 K": [-449, -429, -235, -62]}, "seebeck_coefficient_with_scattering_by_density_of_states_microvolt_per_K": {"300 K": [-517, -319, -126, -1], "600 K": [-574, -376, -178, -8], "900 K": [-427, -405, -209, -22]}, "seebeck_coefficient_by_axis_microvolt_per_K": {"a": {"300 K": [-530, -332, -138, -19], "600 K": [-592, -394, -197, -41], "900 K": [-461, -429, -234, -62]}, "c": {"300 K": [-545, -352, -201, -82], "600 K": [-662, -533, -343, -160], "900 K": [698, -327, -413, -199]}}, "conductivity_over_relaxation_time_1e18_per_ohm_m_s": {"300 K": [0.11, 1.1, 11, 64], "600 K": [0.098, 0.98, 9.4, 62], "900 K": [0.12, 0.87, 8.4, 58]}, "conductivity_over_relaxation_time_by_axis_1e18_per_ohm_m_s": {"a": {"300 K": [0.17, 1.7, 16, 96], "600 K": [0.15, 1.5, 14, 92], "900 K": [0.17, 1.3, 13, 86]}, "c": {"300 K": [5.6e-05, 0.00055, 0.0054, 0.32], "600 K": [9.5e-05, 0.00093, 0.011, 0.39], "900 K": [0.0036, 0.0022, 0.02, 0.5]}}, "undoped_seebeck_coefficient_microvolt_per_K": {"600 K": -50, "900 K": -39}, "undoped_seebeck_coefficient_with_scattering_by_density_of_states_microvolt_per_K": {"600 K": 57, "900 K": -37}, "undoped_seebeck_coefficient_by_axis_microvolt_per_K": {"a": {"600 K": -92, "900 K": -69}, "c": {"600 K": 958, "900 K": 694}}, "undoped_conductivity_over_relaxation_time_1e18_per_ohm_m_s": {"600 K": 0.0023, "900 K": 0.075}, "undoped_conductivity_over_relaxation_time_by_axis_1e18_per_ohm_m_s": {"a": {"600 K": 0.0033, "900 K": 0.11}, "c": {"600 K": 0.00027, "900 K": 0.0088}}, "undoped_carriers_of_each_sign_per_cm3": {"600 K": 1.2e+16, "900 K": 4.6e+17}, "fermi_level_above_the_conduction_band_bottom_eV": {"300 K": [-0.11, -0.05, 0.03, 0.28], "600 K": [-0.26, -0.14, 0.0, 0.27], "900 K": [-0.41, -0.24, -0.05, 0.26]}, "conductivity_mass_in_electron_masses": {"300 K": [0.25, 0.26, 0.27, 0.44], "600 K": [0.29, 0.29, 0.3, 0.46], "900 K": [0.32, 0.33, 0.34, 0.49]}, "seebeck_mass_in_electron_masses": {"300 K": [1.3, 1.3, 1.2, 0.64], "600 K": [1.1, 1.1, 1.0, 0.69], "900 K": [0.96, 0.96, 0.93, 0.71]}, "highest_power_factor_over_relaxation_time_1e10_W_per_m_K2_s": {"300 K": 21, "600 K": 37, "900 K": 50}, "doping_at_that_power_factor_per_cm3": {"300 K": 7e+19, "600 K": 1e+20, "900 K": 2e+20}, "seebeck_coefficient_at_that_power_factor_microvolt_per_K": {"300 K": -172, "600 K": -175, "900 K": -177}, "gap_of_these_bands_eV": 0.94}, "structure": {"cell": {"a": 7.342, "c": 10.799}, "sites": [["Cs", "4d", 0, 0.5, 0.25], ["Au", "2a", 0, 0, 0], ["Au", "2b", 0, 0, 0.5], ["Cl", "4e", 0, 0, 0.2143], ["Cl", "8h", 0.2744, 0.2744, 0]], "relaxed_in": "r²SCAN+rVV10", "starting_structure": "a measured one from the Crystallography Open Database"}, "ground_state": {"method": "r²SCAN+rVV10", "program": "dft", "energy_above_hull_meV_per_atom": 0, "magnetic_order": "none"}, "notes_on_the_results": {"notes": ["The bands are r²SCAN's, corrected by a fit to HSE06's own levels at 37 k-points. Near the edges the fit misses a point that is left out of it by about 4 meV, on average.", "The bands have a gap of 0.94 eV, against a gap of 0.53 eV in r²SCAN with spin–orbit coupling.", "Within 0.3 eV of their bottom, the conduction bands have minima at the zone-boundary point k = (0.5, 0, 0.5) (2 valleys). Here k is in the reciprocal axes of the conventional cell. Valleys with a barrier of under 15 meV between them count as one.", "The undoped crystal's own electrons and holes change the coefficient by 10 μV/K or more up to 10¹⁸ per cm³ at 900 K, and the second set's often at heavier doping and lower temperature too. Those values hang on the gap, and on giving electrons and holes the same relaxation time.", "The undoped values hang on the gap, and the coefficient above all on the assumption that electrons and holes have the same relaxation time. At 600 K the two sets disagree even in its sign, so the bands alone don't settle it. At 600 K they hold only for a perfect crystal, since a real one's defects can outnumber so few carriers. At 300 K the gap is too wide for the sums to give them.", "The values without an axis are for grains of all orientations side by side. It can conduct under 5% as well along c as it does at best, so the coefficient there is of little use, and a few carriers of the other sign can set it.", "The remaining notes are on the crystal's structure and ground state.", "In our tests on compounds of Rh, Ir, Pd, Pt or Au with oxygen or a halogen, so narrow a gap in r²SCAN+rVV10 was typically 45 to 65% narrower than HSE06's, which may itself be too wide."]}, "run_times": {"this_property": ["r²SCAN single point, 2 runs (10 atoms): 6 s (3×3×3 k-mesh) and 9 s (5×5×5 k-mesh) on 4 vCPUs.", "r²SCAN single point with band energies, 2 runs (10 atoms, 75 k-points): 8 s (bands at 24 k-points) and 17 s (bands at 62 k-points) on 4 vCPUs.", "r²SCAN+SOC single point with band energies, 7 runs (10 atoms, 75 k-points): from 9 s (bands at 5 k-points) to 43 s (bands at 139 k-points) on 16 vCPUs (AMD EPYC), summing to 2.7 min.", "Gaussian-process model of a hybrid's correction to the bands, 3 runs: 1 to 2 s each on 4 vCPUs (AMD EPYC), summing to 5 s.", "HSE06+SOC single point with band energies, 2 runs (10 atoms, 16 k-points, light settings): 61 s (bands at 14 k-points) and 1.9 min (bands at 18 k-points) on 16 vCPUs (AMD EPYC).", "BoltzTraP2, band interpolation and Boltzmann transport (10 atoms, 3 bands, 395 irreducible k-points): 7 s on 4 vCPUs (AMD EPYC).", "BoltzTraP2, band interpolation and search for valleys (10 atoms, 3 bands, 395 irreducible k-points): 7 s on 4 vCPUs (AMD EPYC).", "Together these used 93 vCPU-minutes."]}}